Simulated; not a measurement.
{"formula": "CaZrS3", "space_group": "Pnma", "property": "point defect", "of": {"defect": "Al on Zr's site"}, "method": {"name": "HSE06 supercell at one k-point, with the atoms held where r²SCAN left them after a search in PBEsol, and corrected for its size", "program": "VASP 6.6.1, with our DFT code for the band gap and the permittivities, and pydefect 0.10.1 for the correction"}, "notes": ["Charges from +3 to −1 were calculated, in a supercell of 60 atoms whose images lie 9.6 Å apart. There, at one mean-value k-point, away from Γ, VASP relaxed 16 defect structures with PBEsol, and then, with r²SCAN, the best at each charge that the defect held. A relaxation stops, often at its first step in the second functional, once it is predicted to gain under 4 meV more in the first or 8 meV in the second, and that gain is counted. One that runs out of steps may have up to 50 meV left. The size correction (after Kumagai and Oba) uses a static permittivity of 45 to 46 by axis.", "This Al has no valence electron left to give once the defect's charge is −1, so at +3 the further holes are on the host's atoms. Only the nearest neighbours are listed, so longer bonds may be left out.", "The remaining notes are on the crystal's structure and ground state.", "The gap in r²SCAN is typically 20 to 30% too narrow, by our tests."], "structure": {"cell": {"a": 7.056, "b": 9.623, "c": 6.556}, "sites": [["Ca", "4c", 0.0921, 0.25, 0.4671], ["Zr", "4a", 0, 0, 0], ["S", "4c", 0.4648, 0.25, 0.6253], ["S", "8d", 0.1904, 0.5635, 0.683]], "relaxed_in": "r²SCAN", "starting_structure": "a calculated one from the Materials Project"}, "values": {"host_band_gap_eV": 2.03, "stable_charges": [3, -1], "transition_levels": [{"charges": "+3/-1", "above_valence_band_eV": 0.71, "below_conduction_band_eV": 1.31}]}, "ground_state": {"method": "r²SCAN", "program": "our DFT code", "energy_above_hull_meV_per_atom": 29, "magnetic_order": "none"}, "notes_on_the_results": {"notes": ["VASP then ran HSE06 on five of the defect's structures and on the perfect cell, with the atoms held. Those are the states that were stable in r²SCAN or might become so, and the hybrid hasn't tested any other charge. The valence-band top is the perfect cell's highest level, moved by r²SCAN's step from its k-point to the true top, and the gap of 2.0 eV is HSE06's by our DFT code.", "As the Fermi level rises through the gap, the defect's charge goes from +3 to −1. (+3/−1) lies 0.71 eV above the valence-band top and 1.31 eV below the conduction-band bottom. It takes more than one electron at once (negative U), and there the charge +2 lies 0.59 eV higher, +1 lies 0.38 eV higher and 0 lies 0.71 eV higher by a hydrogen-like estimate.", "Counting from the valence-band top, the study from r²SCAN's energies, in the same gap, has (+3/−1) at 0.61 eV.", "At a charge of −1, it has 6 S at 2.46 to 2.51 Å, where Zr had 6 S at 2.56 Å. At a charge of +3, it has 4 S at 2.18 to 2.34 Å, where Zr had 6 S at 2.56 Å (of which 2 S are now 3.20 to 3.34 Å away), and lies 1.0 Å off the site, and one S atom has moved 2.2 Å off its site, and two S have formed a bond of 2.07 Å."], "on_the_method": {"known_error": "Only two deep acceptors' levels were checked, which were 0.06 and 0.13 eV deeper than measured."}}, "run_times": {"this_property": ["Our DFT code, r²SCAN single point (20 atoms, 24 k-points): 12 s on 4 vCPUs (AMD EPYC).", "Our DFT code, HSE06 single point with band energies (20 atoms, 24 k-points, bands at 5 k-points): 3.0 min on 16 vCPUs (AMD EPYC).", "Our DFT code, r²SCAN single point with band energies (20 atoms, 54 k-points, bands at 4 k-points): 20 s on 4 vCPUs (AMD EPYC).", "Our DFT code, r²SCAN DFPT Γ-point phonons, permittivity and Born charges with their ground state (20 atoms, 36 k-points, 210-point k-mesh for the density and further k-points of its own for the field's response): 2.6 min on 16 vCPUs (AMD EPYC).", "pydefect, finite-size charge corrections, 28 runs: 2 to 3 s each on 4 vCPUs, summing to 59 s.", "Its runs, timed or not, include those on the perfect crystal, and the semilocal search for the defect's structures."]}}